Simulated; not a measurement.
{"formula": "WN2", "space_group": "P6_422", "property": "elastic stiffness", "method": {"name": "r²SCAN, from the stresses under small strains with the atoms relaxed, at 0 K", "program": "dft", "known_error": "In our tests of r²SCAN on semiconductors and insulators without moments, the bulk modulus was typically 6% from the measured one (167 crystals), and the shear modulus 4%, mostly too high (57)."}, "notes": ["The values leave out spin–orbit coupling.", "The remaining notes are on the crystal's structure and ground state.", "The gap in r²SCAN is typically 20 to 30% too narrow, by our tests."], "caution": "Some of these results are doubtful; see the notes after them.", "structure": {"cell": {"a": 5.807, "c": 6.391}, "sites": [["W", "3c", 0.5, 0, 0], ["N", "6j", 0.2112, 0.4224, 0.5]], "relaxed_in": "r²SCAN", "starting_structure": "a calculated one from the Materials Project"}, "values": {"bulk_modulus_GPa": null, "shear_modulus_GPa": null, "young_modulus_GPa": null, "poisson_ratio": null, "elastically_stable": null, "elastic_constants_GPa": null, "density_g_per_cm3": 5.65}, "measured": ["Measured on WN2 (phase not stated): density 7.7 g/cm³ (298 K).", "Measured on WN2 (hexagonal): density 7700 kg/m³."], "ground_state": {"method": "r²SCAN", "program": "dft", "energy_above_hull_meV_per_atom": 173, "magnetic_order": "none"}, "notes_on_the_results": {"notes": ["A strain of about 1% moves atoms by up to 0.18 Å, too far for the stresses to be taken as linear in it, so there are no reliable elastic constants. The crystal is very soft along that motion, or unstable. Atoms of the site N move furthest, one of them roughly along [11−1], under the strain ε₁ = −0.3%, ε₂ = −0.7%, ε₄ = −0.8%, ε₅ = +1.3%, ε₆ = −0.9% (x along a and y in the plane of a and b).", "A linear fit to the stresses all the same gives, in GPa, C₁₁ = 120, C₁₂ = 63.9, C₁₃ = 86.9, C₃₃ = 159, C₄₄ = 13.5 (atoms relaxed under strains of about 1%, x along a and y in the plane of a and b). Hill's mean of those gives a bulk modulus of 94.3 GPa and a shear modulus of 20.4 GPa. These numbers may be far off, and don't count as results.", "The remaining notes are on the crystal's structure and ground state.", "Another structure of this formula, one from the Materials Project in space group P6_3/mmc, lies 66 meV per atom below the crystal."]}, "run_times": {"this_property": ["r²SCAN relaxation in a fixed cell for the elastic constants, 4 runs (9 atoms, 5×5×5 k-mesh): from 7 s (3 steps) to 27 s (8 steps) on 4 vCPUs, summing to 61 s."]}}